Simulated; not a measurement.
{"formula": "Bi2Sn2Te5", "space_group": "P-3m1", "property": "lattice thermal conductivity", "of": {"temperature_K": 600}, "method": {"name": "the phonons' Boltzmann equation with three-phonon, four-phonon and isotope scattering but none by electrons, and wave-like tunnelling between branches, on forces from r²SCAN+rVV10", "program": "The DFT code, phono3py 4.13 and FourPhonon 1.3, with our own scripts for the force constants", "known_error": "In our tests near 300 K, some in PBEsol, crystals that were too anharmonic for this method or had imaginary modes came out at 0.3 to 4 times the measured value."}, "notes": ["The crystal is taken as perfectly ordered, and any mixing of its elements on one kind of site, as in a solid solution, would usually lower the conductivity, and greatly if their masses differ widely.", "An element's sites are numbered in the order in which the structure lists them.", "The supercells' electrons are smeared by 0.2 eV, which weakens any anomaly that comes from the Fermi surface.", "Wavevectors q are in the reciprocal axes of the conventional cell.", "The vibrations are calculated without spin–orbit coupling, which can shift them with such heavy atoms."], "caution": "Some of these results are doubtful; see the notes after them.", "structure": {"cell": {"a": 4.399, "c": 18.204}, "sites": [["Bi", "2d", "1/3", "2/3", 0.1115], ["Sn", "2c", 0, 0, 0.334], ["Te", "1a", 0, 0, 0], ["Te", "2d", "1/3", "2/3", 0.4183], ["Te", "2d", "1/3", "2/3", 0.7936]], "relaxed_in": "r²SCAN+rVV10", "starting_structure": "a calculated one from the Alexandria database"}, "values": {"conductivity_W_per_m_K": null}, "ground_state": {"method": "r²SCAN+rVV10", "program": "dft", "energy_above_hull_meV_per_atom": 27, "magnetic_order": "none"}, "notes_on_the_results": {"notes": ["The conductivity isn't settled, since in displacements as large as thermal motion's at 600 K the cubic forces are 31.3% of the harmonic ones, and we trust force constants of the lattice at rest only up to 30%. Its phonons' widths are on average 4.8% of their frequencies. The fitted force constants give no imaginary phonon.", "The solution itself came to 0.70 W/(m K), as a mean over directions. That and the figures below may be far off, and count as no values. In our tests, crystals that were too anharmonic mostly came out at 0.4 to 0.9 times their measured conductivities, but CuI at 4 times. The force constants were fitted to the forces in 100 randomly displaced supercells, without the long-range forces of Born charges, which need a gap.", "By direction, the solution came to 0.87 W/(m K) in the plane of a and b, and 0.36 along c. The lowest isn't settled, since much of it is tunnelling between modes, which this method overestimates across weakly bound layers or chains.", "In r²SCAN+rVV10 the crystal has no gap, or one of under 0.1 eV. Heat that electrons carry, which is most of a good metal's, is left out, and so is their scattering of phonons. In our test, InAs, InSb and black phosphorus, whose calculated gaps are under 0.1 eV, came within 13% of their measured conductivities. Cu, TiC and θ-TaN came within 15% of the lattice's part in published calculations that have that scattering, but W was 4 times as high. Al was about 2 to 3.5 times as high as published even without it. TiN, HfN, TaC and NbC, which were checked for their high values, were 4 to 9 times as high as published lattice parts.", "The heat capacity is 1.22 MJ/(m³ K). In displacements as large as classical thermal motion's, the cubic forces are 31% of the harmonic ones. The strongest bonds set that figure, which says little of a loosely held atom. Over all the modes, most of which carry little heat, the phonons' widths are on average 4.8% of their frequencies, and would be 2.4% without four-phonon scattering. Four-phonon collisions make 23% of the scattering of those that carry the heat.", "Half of the heat is carried by phonons below 35 cm⁻¹, and nine tenths below 61, in a spectrum that reaches 158. Half is carried by free paths of over 6.0 nm, in modes that hold 4.2% of the heat capacity. Half is carried by phonons that are faster than 1.1 km/s, and half by those that live longer than 5.1 ps. These medians follow whichever modes still carry the heat, so more scattering can raise them.", "By frequency, in steps of 20 cm⁻¹ from zero, the shares of the heat are 22, 35, 32, 5, 1 and 2%, with 3% above 120. By branch, counted from the lowest at each wavevector, the first 6 carry 18, 15, 15, 7, 9 and 8%, and the other 21 together 29%.", "These are the 8 modes with the largest shares of the heat on this mesh of 867 wavevectors, each with its number of equivalent wavevectors, its frequency, speed and lifetime, and their joint share: branch 3 at q = (1/17, 0, 0), ×6, 15 cm⁻¹, 2.7 km/s, 18 ps, 3.4%; branch 1 at q = (1/17, 0, 0), ×6, 8 cm⁻¹, 1.7 km/s, 28 ps, 2.0%; branch 2 at q = (1/17, 0, 0), ×6, 8 cm⁻¹, 1.8 km/s, 20 ps, 1.8%; branch 6 at q = (1/17, 1/17, 1/3), ×12, 34 cm⁻¹, 2.5 km/s, 5.5 ps, 1.4%; branch 1 at q = (1/17, 0, 1/3), ×6, 9 cm⁻¹, 1.4 km/s, 27 ps, 1.4%; branch 2 at q = (1/17, 1/17, 1/3), ×12, 15 cm⁻¹, 1.9 km/s, 9.1 ps, 1.3%; branch 2 at q = (0, 1/17, 1/3), ×6, 10 cm⁻¹, 1.3 km/s, 26 ps, 1.3%; branch 7 at q = (2/17, 1/17, 0), ×12, 41 cm⁻¹, 2.4 km/s, 5.7 ps, 1.2%. The modes nearest Γ also stand for the longer waves that the mesh misses, so their shares, and those of the lowest frequencies, depend on the mesh. The four-phonon rates are sampled at random, so the lifetime and share of a mode that is scattered mostly that way can be far off.", "It would be 34% higher without four-phonon scattering, 1% higher with one isotope of each element, and 4% lower by relaxation times, which treat every collision as resisting the flow. Tunnelling between modes gives 16% of it, or 0.11 W/(m K), which is left out of the shares of the heat above. Our own correction for the longest sound waves, which phono3py's mesh samples poorly, gives 5% of the conductivity. In grains of 100 nm, whose walls scatter every phonon, it is 0.64 W/(m K), or 91% as much. That includes 0.11 W/(m K) of tunnelling, which was calculated again with the walls' scattering added to the modes' widths. Of the heat in those grains, tunnelling aside, half is carried below 38 cm⁻¹ and nine tenths below 63, and the lowest three branches carry 44%. Tunnelling isn't calculated again for the mean values without four-phonon scattering and with one isotope of each element, but is held at 0.11 W/(m K).", "By the fitted force constants, the lowest optical mode at Γ is 29 cm⁻¹, moving the atoms mostly perpendicular to c, with 45% of its kinetic energy on Te (33% on Te2 and 12% on Te3), 37% on Sn and 18% on Bi; and the lowest mode of the waves that double the cell, at A, is 11 cm⁻¹, moving the atoms mostly perpendicular to c, with 46% of its kinetic energy on Bi and 44% on Te (23% on Te3 and 12% on Te1). Under 40 cm⁻¹ the fit can be off by tens of cm⁻¹, and can hide a weak instability. A mode can be low because its atoms are heavy, so these shares needn't show which atom is held most loosely.", "At 600 K its phonons are strongly damped. Heat then also shifts their frequencies, which is left out, and can change the value by a third or more.", "A separate calculation of its harmonic spectrum, by frozen waves, found no imaginary mode at its own wavevectors.", "The remaining notes are on the crystal's structure and ground state.", "Another structure of this formula, one from OQMD in space group P-3m1 too but with its atoms arranged differently, lies 24 meV per atom below the crystal.", "The ground state's bands, in r²SCAN+rVV10, touch or overlap only slightly, and that functional can close a real gap."]}, "run_times": {"this_property": ["Drawing of randomly displaced supercells: 1 s on 4 vCPUs (AMD EPYC).", "r²SCAN+rVV10 single point, 104 runs: from 14 s (27 atoms, 32 k-points) to 95 s (45 atoms, 24 k-points) on 16 vCPUs, summing to 77 min.", "phono3py and FourPhonon, phonon Boltzmann transport with three-phonon scattering and randomly sampled four-phonon processes, after a fit of force constants to given forces (9 atoms, 867 three-phonon q-points): 2.6 min on 16 vCPUs (Intel Xeon).", "Together these used 21 vCPU-hours."]}}